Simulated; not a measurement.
{"formula": "C14H11BrClNO", "space_group": "P-1", "property": "Bader charges", "method": {"name": "r²SCAN+rVV10, with Bader's analysis of the density", "program": "our DFT code", "known_error": "In our tests on over 100 crystals, our DFT code's and VASP's mean charges of an element differed by 0.01 e in the median, and by about 0.3 e at most, in perchlorates, where our DFT code's match a calculation with all the electrons."}, "notes": ["Sites are numbered by element in the order of the structure's list, and are given only where an element's atoms differ by 0.05 e or more.", "A Bader charge is not an oxidation state: in a salt it's usually smaller, and in an alloy it also counts how the atoms share the space.", "Our own script averages the atoms' charges, and gives any maximum of the density on a bond between two like atoms of a non-metal or metalloid to those atoms.", "The remaining notes are on the crystal's structure and ground state.", "In a crystal of molecules, the gap in r²SCAN+rVV10 was typically 35 to 45% narrower than by G₀W₀ in our tests."], "values": {"mean_charges_e": {"C": 0.12, "H": 0.11, "O": -1.21, "N": -1.34, "Br": -0.06, "Cl": -0.26}, "charges_of_unlike_sites_e": {"C1": 0.02, "C2": 0.06, "C3": -0.09, "C4": 0.06, "C5": 0.02, "C6": 0.69, "C7": 0.69, "C8": -0.03, "C9": -0.04, "C10": -0.01, "C11": -0.04, "C12": 0.41, "C13": -0.03, "C14": -0.03, "H1": 0.08, "H2": 0.1, "H3": 0.03, "H4": 0.07, "H5": 0.02, "H6": 0.07, "H7": 0.04, "H8": 0.63, "H9": 0.05, "H10": 0.06, "H11": 0.05}, "mean_basin_volumes_Å3": {"C": 9.8, "H": 6.3, "O": 16.5, "N": 14.1, "Br": 38.0, "Cl": 30.4}}, "structure": {"cell": {"a": 7.953, "b": 8.452, "c": 11.2, "alpha": 74.21, "beta": 71.5, "gamma": 63.47}, "sites": [["C", "2i", -0.0068, 0.3075, 0.4311], ["C", "2i", 0.0506, 0.7019, 0.7702], ["C", "2i", 0.0785, 0.1215, 0.2354], ["C", "2i", 0.0902, 0.6097, 0.6723], ["C", "2i", 0.1251, 0.1288, 0.4363], ["C", "2i", 0.1714, 0.0328, 0.3363], ["C", "2i", 0.2136, 0.043, 0.5437], ["C", "2i", 0.2448, 0.5, 0.0576], ["C", "2i", 0.3498, 0.4836, 0.2522], ["C", "2i", 0.3553, 0.398, 0.1596], ["C", "2i", 0.4266, 0.8809, 0.7432], ["C", "2i", 0.4358, 0.7951, 0.6491], ["C", "2i", 0.4514, 0.3886, 0.3466], ["C", "2i", 0.4691, 0.2149, 0.1637], ["H", "2i", 0.0413, 0.6209, 0.4917], ["H", "2i", 0.1194, 0.6362, 0.8495], ["H", "2i", 0.0971, 0.5877, 0.097], ["H", "2i", 0.1645, 0.1216, 0.6203], ["H", "2i", 0.2401, 0.4089, 1.0069], ["H", "2i", 0.2661, 0.6264, 0.2501], ["H", "2i", 0.3128, 0.5854, -0.0122], ["H", "2i", 0.3453, 0.8318, 0.4199], ["H", "2i", 0.343, 0.0232, 0.7427], ["H", "2i", 0.4455, 0.4557, 0.4187], ["H", "2i", 0.4743, 0.1455, 0.0932], ["O", "2i", 0.2976, 0.8644, 0.338], ["N", "2i", 0.3433, 0.8814, 0.5478], ["Br", "2i", 0.1344, 0.9971, 0.1013], ["Cl", "2i", 0.2462, 0.3854, 0.6846]], "relaxed_in": "r²SCAN+rVV10", "starting_structure": "a measured one from the Crystallography Open Database"}, "ground_state": {"method": "r²SCAN+rVV10", "program": "our DFT code", "energy_above_hull_meV_per_atom": 256, "magnetic_order": "none"}, "notes_on_the_results": {"notes": ["The basins leave out 3% of the cell, where the density is under 0.001 electrons per bohr³.", "The remaining notes are on the crystal's structure and ground state.", "Its volume ends 7% smaller than in the measured structure from which it began. The calculation leaves out thermal and zero-point expansion."]}, "run_times": {"this_property": ["Our DFT code, r²SCAN+rVV10 single point with Bader charges (58 atoms, 75 k-points): 35 s on 16 vCPUs (AMD EPYC)."]}}